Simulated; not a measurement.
{"formula": "MgHgTe2", "space_group": "I-42d", "property": "lattice thermal conductivity", "of": {"temperature_K": 300}, "method": {"name": "the phonons' Boltzmann equation with three-phonon, four-phonon and isotope scattering, and wave-like tunnelling between branches, on forces from r²SCAN+rVV10", "program": "The DFT code, phono3py 4.13 and FourPhonon 1.3, with our own scripts for the force constants", "known_error": "In our test of r²SCAN near 300 K on 7 crystals with such strongly damped phonons, it was typically a factor of 1.4 from the measured value, and mostly too low."}, "notes": ["Mg and Hg are ordered here on sites with like surroundings, over which a real sample may mix them at random. The conductivity is the ordered model's. Scattering by disorder is left out, so the disordered alloy's may be several times lower, above all where it mixes unlike masses.", "The conductivity is a mean over directions, for the perfect lattice as it is at 0 K, whether or not that survives to this temperature.", "The force constants were fitted to the forces in 140 randomly displaced supercells, with Born charges found by perturbation theory with r²SCAN.", "The strongest bonds set the cubic forces' share, which says little of a loosely held atom.", "The carriers' medians are weighted by the heat that each mode carries, and that of the free path needn't be the product of the other two. These medians follow whichever modes still carry the heat, so more scattering can raise them.", "Branches are counted from the lowest at each wavevector.", "The phonons' mesh has 1,210 wavevectors, and a listed mode's share of the heat is that of all its equivalent wavevectors together. The modes nearest Γ also stand for the longer waves that the mesh misses, so their shares, and those of the lowest frequencies, depend on the mesh. The four-phonon rates are sampled at random, so the lifetime and share of a mode that is scattered mostly that way can be far off.", "Tunnelling between branches is in the conductivity, and is left out of the shares of the heat and of the medians.", "The grains' walls are taken to scatter every phonon.", "Wavevectors q are in the reciprocal axes of the conventional cell.", "The values leave out spin–orbit coupling.", "The remaining notes are on the crystal's structure and ground state.", "The gap in r²SCAN+rVV10 is typically 20 to 30% too narrow, by our tests.", "With spin–orbit coupling a gap in r²SCAN+rVV10 is usually too narrow, so it needn't be nearer the real one than the gap without."], "caution": "Some of these results are doubtful; see the notes after them.", "structure": {"cell": {"a": 6.464, "c": 13.029}, "sites": [["Mg", "4a", 0, 0, 0], ["Hg", "4b", 0, 0, 0.5], ["Te", "8d", 0.2431, 0.25, 0.125]], "relaxed_in": "r²SCAN+rVV10", "starting_structure": "a calculated one from the Alexandria database"}, "values": {"conductivity_W_per_m_K": 0.68, "conductivity_by_axis_W_per_m_K": {"a": 0.67, "b": 0.67, "c": 0.71}, "isotopically_pure_conductivity_W_per_m_K": 0.69, "conductivity_in_100_nm_grains_W_per_m_K": 0.47, "frequency_below_which_heat_is_carried_in_100_nm_grains_cm-1": {"50%": 31, "90%": 79}, "percent_of_heat_by_the_lowest_three_branches_in_100_nm_grains": 43, "lattice_thermal_diffusivity_mm2_per_s": 0.58, "isochoric_heat_capacity_MJ_per_m3_K": 1.17, "heat_carriers": {"median_free_path_nm": 27, "median_speed_km_per_s": 1.5, "median_lifetime_ps": 24, "percent_of_heat_capacity_that_carries_half_the_heat": 0.39}, "frequency_below_which_heat_is_carried_cm-1": {"50%": 15, "90%": 72}, "percent_of_heat_by_frequency_cm-1": {"0 to 10": 28, "10 to 20": 29, "20 to 30": 8, "30 to 40": 10, "40 to 50": 4, "50 to 60": 4, "60 to 70": 7, "70 to 80": 5, "80 to 90": 1, "over 90": 4}, "percent_of_heat_by_branch": {"1": 30, "2": 21, "3": 10, "4": 5, "5": 5, "6": 6, "7 to 24": 23}, "modes_that_carry_the_most_heat": [{"branch": 1, "at": "q = (1/11, 0, 0)", "equivalent_wavevectors": 4, "frequency_cm-1": 7, "speed_km_per_s": 1.5, "lifetime_ps": 230, "percent_of_heat": 8.1}, {"branch": 2, "at": "q = (1/11, 0, 0)", "equivalent_wavevectors": 4, "frequency_cm-1": 8, "speed_km_per_s": 1.5, "lifetime_ps": 190, "percent_of_heat": 6.5}, {"branch": 1, "at": "q = (1/11, 0, 1/5)", "equivalent_wavevectors": 8, "frequency_cm-1": 8, "speed_km_per_s": 1.1, "lifetime_ps": 140, "percent_of_heat": 4.1}, {"branch": 1, "at": "q = (0, 0, 1/5)", "equivalent_wavevectors": 2, "frequency_cm-1": 8, "speed_km_per_s": 1.5, "lifetime_ps": 190, "percent_of_heat": 3.7}, {"branch": 2, "at": "q = (0, 0, 1/5)", "equivalent_wavevectors": 2, "frequency_cm-1": 8, "speed_km_per_s": 1.5, "lifetime_ps": 190, "percent_of_heat": 3.7}, {"branch": 3, "at": "q = (0, 0, 1/5)", "equivalent_wavevectors": 2, "frequency_cm-1": 15, "speed_km_per_s": 2.7, "lifetime_ps": 58, "percent_of_heat": 3.7}, {"branch": 3, "at": "q = (1/11, 0, 0)", "equivalent_wavevectors": 4, "frequency_cm-1": 14, "speed_km_per_s": 2.8, "lifetime_ps": 26, "percent_of_heat": 3.1}, {"branch": 2, "at": "q = (1/11, 0, 1/5)", "equivalent_wavevectors": 8, "frequency_cm-1": 12, "speed_km_per_s": 1.6, "lifetime_ps": 44, "percent_of_heat": 3.1}], "heat_capacity_weighted_anharmonic_linewidth_percent_of_frequency": 5.0, "cubic_forces_at_classical_thermal_displacements_percent_of_harmonic": 26, "four_phonon_percent_of_heat_carrying_phonons_scattering": 34, "tunnelling_percent_of_conductivity": 13}, "ground_state": {"method": "r²SCAN+rVV10", "program": "dft", "energy_above_hull_meV_per_atom": 15, "magnetic_order": "none"}, "notes_on_the_results": {"notes": ["The conductivity would be 64% higher without four-phonon scattering, and unchanged in the relaxation-time approximation.", "Our own correction for the longest sound waves, which phono3py's mesh samples poorly, gives 15% of the conductivity.", "Tunnelling isn't calculated again for the mean values without four-phonon scattering, with one isotope of each element and in grains, but is held at 0.09 W/(m K).", "By the fitted force constants, the lowest optical mode at Γ is 23 cm⁻¹, moving the atoms mostly perpendicular to c, with 71% of its kinetic energy on Hg and 26% on Te; and the lowest mode of the waves that double the cell, at the zone-boundary point q = (0, 0, 1), is 17 cm⁻¹, moving the atoms mostly perpendicular to c, with 76% of its kinetic energy on Hg and 24% on Te. Under 40 cm⁻¹ the fit can be off by tens of cm⁻¹, and can hide a weak instability.", "At 300 K its phonons are strongly damped. Heat then also shifts their frequencies, which is left out, and can change the value by a third or more.", "A separate calculation of its harmonic spectrum, by frozen waves, found no imaginary mode at its own wavevectors."]}, "run_times": {"this_property": ["Drawing of randomly displaced supercells: 1 s on 4 vCPUs (AMD EPYC).", "r²SCAN+rVV10 single point, 110 runs: from 9 s (40 atoms, 4 k-points) to 26 s (40 atoms, 12 k-points) on 16 vCPUs (AMD EPYC), summing to 25 min.", "r²SCAN+rVV10 single point, 34 runs: from 14 s (24 atoms, 6 k-points) to 27 s (24 atoms, 2×2×2 k-mesh) on 4 vCPUs (AMD EPYC), summing to 12 min.", "r²SCAN DFPT permittivity and Born charges with their ground state (8 atoms, 75 k-points, further k-points of its own for the field's response): 27 s on 16 vCPUs (AMD EPYC).", "phono3py and FourPhonon, phonon Boltzmann transport with three-phonon scattering and randomly sampled four-phonon processes, after a fit of force constants to given forces (8 atoms, 1,210 three-phonon q-points): 2.5 min on 16 vCPUs (AMD EPYC).", "Together these used 8.3 vCPU-hours."]}}